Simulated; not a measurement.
{"formula": "Bi2OS2", "space_group": "P4/nmm", "property": "electronic permittivity and Born charges", "method": {"name": "HSE06 perturbation theory, with the ions held, on the structure from r²SCAN+rVV10", "program": "dft", "known_error": "In our tests of HSE06 on 19 crystals without moments, the electronic permittivity was typically 2% from the measured one, and at worst 35% too low."}, "notes": ["The indices and the reflectance, at normal incidence, hold well below the gap and above the vibrations, and the polarisability is by Clausius and Mossotti's relation. A single permittivity is a mean over directions, and the single index and the reflectance follow from the mean electronic permittivity. The principal indices are listed lowest first, and the birefringence is their spread.", "Tensors have x along a and y in the plane of a and b, and a Born tensor is that of the atom at its site's listed position, with a row for each direction of the field. An element's sites are numbered in the structure's order.", "The structure's stability wasn't tested in HSE06.", "The remaining notes are on the crystal's structure and ground state.", "The ground state's two gaps alone don't show whether spin–orbit coupling has inverted the bands.", "Without spin–orbit coupling, the gap in r²SCAN+rVV10 of a compound of Pb, Bi or Po can be far wider than the real one, as it is in PbTe and Bi₂Te₃.", "With spin–orbit coupling a gap in r²SCAN+rVV10 is usually too narrow, unless the bands are inverted, so it needn't be nearer the real one than the gap without."], "caution": "Some of these results are doubtful; see the notes after them.", "structure": {"origin_choice": 2, "cell": {"a": 3.948, "c": 13.913}, "sites": [["Bi", "2c", 0.25, 0.25, 0.0898], ["Bi", "2c", 0.25, 0.25, 0.6331], ["O", "2a", 0.75, 0.25, 0], ["S", "2c", 0.25, 0.25, 0.3924], ["S", "2c", 0.25, 0.25, 0.8129]], "relaxed_in": "r²SCAN+rVV10", "starting_structure": "a calculated one from the Materials Project"}, "values": {"electronic_permittivity": 12.6, "refractive_index": 3.56, "principal_refractive_indices": [2.839, 3.864, 3.864], "birefringence": 1.025, "reflectance_below_the_gap": 0.315, "electronic_polarisability_Å3_per_formula_unit": 20.6, "electronic_permittivity_tensor": [[14.9, 0, 0], [0, 14.9, 0], [0, 0, 8.06]], "born_charges_e": [{"site": "Bi1", "mean": 5.42, "tensor": [[5.77, 0, 0], [0, 5.77, 0], [0, 0, 4.73]]}, {"site": "Bi2", "mean": 5.94, "tensor": [[6.81, 0, 0], [0, 6.81, 0], [0, 0, 4.22]]}, {"site": "O", "mean": -3.62, "tensor": [[-3.64, 0, 0], [0, -3.64, 0], [0, 0, -3.58]]}, {"site": "S1", "mean": -5.15, "tensor": [[-6.87, 0, 0], [0, -6.87, 0], [0, 0, -1.72]]}, {"site": "S2", "mean": -2.59, "tensor": [[-2.07, 0, 0], [0, -2.07, 0], [0, 0, -3.64]]}]}, "ground_state": {"method": "r²SCAN+rVV10", "program": "dft", "energy_above_hull_meV_per_atom": 0, "magnetic_order": "none"}, "notes_on_the_results": {"notes": ["Where the gap without exact exchange is narrow or closed, as it is here, HSE06's electronic permittivity can be far off. In our test on PbS, as HSE06 relaxed it, it was 24% too low.", "Spin–orbit coupling more than halves the gap in r²SCAN+rVV10, so these values, which leave it out, may be far off."]}, "run_times": {"this_property": ["HSE06 single point (10 atoms, 32 k-points): 23 s on 16 vCPUs (AMD EPYC).", "HSE06 DFPT permittivity and Born charges with their ground state (10 atoms, 32 k-points, 1,024-point k-mesh for the field's response in a reduced basis, 9-point k-mesh for the exact exchange in that response): 18 min on 32 vCPUs (Intel Xeon).", "Together these used 9.7 vCPU-hours."]}}